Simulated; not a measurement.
{"formula": "FeRh3Al4", "space_group": "P4/mmm", "property": "magnetocrystalline anisotropy and orbital moments", "method": {"name": "r²SCAN with spin–orbit coupling, in the projected form, by second variation, summed by tetrahedra", "program": "dft", "known_error": "On 20 ferromagnetic metals in our tests, given their measured structures and orders, it had the measured easy direction for 16 and the anisotropy constant within a factor of two for 10, but another order can reverse its sign. r²SCAN has no unique form for spins that can tilt. On 60 random magnets with small cells, in the DFT code but with smearing, older PAW data and coarser k-meshes, the spin–orbit part in its multicollinear form, which we trust less, differed from the projected form's by a median of 21%, and had the other sign for 6. In the projected form, second variation came within 10% of self-consistent runs for 56 of the 58 of those that had both."}, "notes": ["In the calculated order, spins are opposed in all of the Fe–Fe pairs at 2.94 Å and in none at 4.16 Å. The real crystal's pattern can be another.", "The anisotropy is for 0 K, and includes the dipolar energy. We haven't tested the orbital moments against measurements.", "An element's sites are numbered as they come in the structure.", "The remaining notes are on the crystal's structure and ground state.", "r²SCAN puts the magnetic metals Cr, Fe and Co too low in energy beside many of their compounds, so one that has been made can seem unstable, most of all where that element is among its competing phases.", "r²SCAN can give a metal moments that are too large, or that the real one lacks, and can choose the wrong order."], "caution": "The crystal's structure or ground state is in some doubt; see the notes after the results.", "values": {"anisotropy_constant_MJ_per_m3": -0.12, "anisotropy_energy_meV_per_magnetic_atom": -0.076, "easy_plane_at_right_angles_to": "c", "direction_is_clear_of_the_k_point_error": true, "spin_magnetisation_T": 0.06, "orbital_moments_μB": {"spins along c": {"Fe": 0.029, "Rh1": 0.0, "Rh2": -0.001}, "spins along a": {"Fe": 0.037, "Rh1": 0.002, "Rh2": 0.004}}}, "structure": {"cell": {"a": 2.939, "c": 11.983}, "sites": [["Fe", "1a", 0, 0, 0], ["Rh", "1b", 0, 0, 0.5], ["Rh", "2g", 0, 0, 0.2494], ["Al", "2h", 0.5, 0.5, 0.1201], ["Al", "2h", 0.5, 0.5, 0.3733]], "relaxed_in": "r²SCAN", "starting_structure": "a calculated one from the Alexandria database"}, "ground_state": {"method": "r²SCAN", "program": "dft", "energy_above_hull_meV_per_atom": 13, "magnetic_order": "ferrimagnetic", "kind_of_order_is_decided_in_this_method": false}, "notes_on_the_results": {"notes": ["Spin–orbit coupling is added to the collinear state by second variation. In r²SCAN the spin moments within atomic spheres are Fe 2.00 and −1.05; Rh1 ±0.05; Rh2 ±0.07 μB.", "The spins lie in the plane at right angles to c. Along c they cost 0.076 meV per magnetic atom more, so K = −0.118 MJ/m³, to within about 0.004 from the k-points and how they are summed.", "In meV per magnetic atom, the energy along a less that along c is made of −0.082 from spin–orbit coupling in second variation with smearing, −0.001 from removing the smearing and +0.007 from the dipolar fields between the atoms (without a sample's shape). Half the change in each element's spin–orbit energy is Fe −0.106, Rh +0.026, Al −0.003. That splits what two elements cause together equally between them, and would add up to the first part if second order were exact.", "Orbital moments are means over a site's atoms, projected on orthogonalised (Löwdin) atomic orbitals, in second variation, and positive where parallel to the atom's spin.", "The anisotropy field 2|K|/M would be 5.2 T, but no field, magnetic hardness or energy product is given as a value where μ₀M is under 0.2 T.", "The dipolar part is summed over the spin density of the run without spin–orbit coupling. It leaves out each atom's field on itself, taking an atom to be all the points that lie nearest to it. With touching spheres as the atoms, it would be +0.006 meV per magnetic atom, in place of +0.007.", "In its projected form, r²SCAN sees the spin density only along the direction that is being tested, so a tilt of the spins away from that direction has no exchange field.", "The finest k-mesh has 1,600 points. The directions' energies are summed on it by tetrahedra, which have no smearing but converge more slowly with the k-mesh. The density, the spin and orbital moments and the elements' shares have a Gaussian smearing of 0.1 eV. The PAW data and the cutoff, of 561 eV, are the defaults of the DFT code.", "The remaining notes are on the crystal's structure and ground state.", "The magnetic order is undecided, since the lowest states are too close to rank with confidence."]}, "run_times": {"this_property": ["r²SCAN single point (16 atoms, 200 k-points, spin-polarised): 92 s on 4 vCPUs (Intel Xeon).", "NumPy and SciPy, dipolar sum over the spin density: 25 s on 4 vCPUs (Intel Xeon).", "r²SCAN single point with force-theorem magnetic anisotropy, continued from the converged state (16 atoms, 200 k-points, 1,600-point k-mesh for the non-self-consistent bands, spin-polarised): 9.9 min on 4 vCPUs (Intel Xeon).", "Together these used 47 vCPU-minutes."]}}